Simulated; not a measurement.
{"formula": "CsRb2HgF5", "space_group": "I4/mcm", "property": "relaxed structure and formation energy", "method": {"name": "r²SCAN", "program": "dft", "known_error": "On oxides and halides in our tests, it missed measured formation enthalpies by 0.07 eV per atom and volumes by 1% on average. Its competing phases and elements may have used any of our builds. Put on one zero, their energies agreed within 0.13 meV per atom in nine of ten, but about one magnetic run in fifty ended in another state."}, "notes": ["A learned potential took the relaxation's first steps, and DFT finished it. No distortion of lower symmetry was looked for, except any that an order of spins or orbitals brings, so the crystal may be unstable against one.", "The values with spin–orbit coupling rest on a further run, with no atom moved. All the others leave it out.", "The hull is built from a list of measured and predicted phases of these elements, in the same method. Most of those were relaxed by a learned potential and then loosely by DFT, which in a few left the potential's cell as it was.", "A label such as F1 counts that element's sites, in the structure's order.", "The formation energy is relative to bcc Cs, bcc Rb, solid Hg and F₂ molecules.", "Our list of phases has no other structure of this formula, so none was compared.", "The gap of a halide in r²SCAN is typically 25 to 35% too narrow, by our tests."], "structure": {"cell": {"a": 7.569, "c": 13.407}, "sites": [["Cs", "4a", 0, 0, 0.25], ["Rb", "8h", 0.1693, 0.6693, 0], ["Hg", "4b", 0, 0.5, 0.25], ["F", "4c", 0, 0, 0], ["F", "16l", 0.1487, 0.6487, 0.3593]], "relaxed_in": "r²SCAN", "before_relaxation": {"source": "a calculated one from the Alexandria database", "space_group": "I4/mcm", "cell": {"a": 7.768, "c": 13.703}, "sites": [["Cs", "4a", 0, 0, 0.25], ["Rb", "8h", 0.175, 0.675, 0], ["Hg", "4b", 0, 0.5, 0.25], ["F", "4c", 0, 0, 0], ["F", "16l", 0.1476, 0.6476, 0.3585]]}}, "values": {"formation_energy_eV_per_atom": -2.443, "energy_above_hull_meV_per_atom": 64, "cohesive_energy_eV_per_atom": 3.22, "band_gap_eV": 2.47, "gap_is_direct": true, "least_direct_gap_eV": 2.47, "density_g_per_cm3": 5.18, "volume_Å3_per_atom": 21.34, "magnetic_order": "none", "formation_energy_with_spin_orbit_eV_per_atom": -2.441, "band_gap_with_spin_orbit_eV": 2.46, "least_direct_gap_with_spin_orbit_eV": 2.46, "dimensions_of_bonding": 3, "is_polar": false, "nearest_neighbours_Å": {"Hg–F": 2.16, "Rb–F": 2.71, "Cs–F": 3.24}, "neighbours": {"Cs": "10 F (8 at 3.24 and 2 at 3.35 Å)", "Rb": "8 F (2 at 2.71, 2 at 2.81 and 4 at 3.06 Å)", "Hg": "4 F at 2.16 Å [HgF₄ tetrahedron, angles 95 to 117°]", "F1": "4 Rb at 2.81 Å and 2 Cs at 3.35 Å", "F2": "1 Hg at 2.16 Å, 3 Rb (1 at 2.71 and 2 at 3.06 Å) and 2 Cs at 3.24 Å"}, "shortest_distances_of_other_pairs_Å": {"Rb–Rb": 3.62, "Cs–Hg": 3.78, "Rb–Hg": 3.81}, "lowest_mixture_of_other_formulas": [{"formula": "Rb4HgF6", "space_group": "R-3c", "share_of_atoms": 0.611, "formation_energy_eV_per_atom": -2.569, "structure_is_from": "Alexandria"}, {"formula": "Cs2HgF4", "space_group": "I4/mmm", "share_of_atoms": 0.389, "formation_energy_eV_per_atom": -2.41, "structure_is_from": "the Materials Project"}], "energy_above_that_mixture_meV_per_atom": 64}, "notes_on_the_results": {"notes": ["No moments survive from a start with parallel spins.", "The band gap is direct, at Γ."]}, "run_times": {"relaxation_and_ground_state": ["The learned potential PET-MAD, first guess at the structure, which DFT may not use (18 atoms): 13 s on 4 vCPUs (AMD EPYC).", "r²SCAN single point, 3 runs (18 atoms): from 13 s (16 k-points) to 29 s (5×5×5 k-mesh) on 4 vCPUs (Intel Xeon), summing to 64 s.", "r²SCAN relaxation (18 atoms, 3×3×3 k-mesh, 5 steps): 25 s on 4 vCPUs (Intel Xeon).", "r²SCAN single point with band energies (18 atoms, 3×3×3 k-mesh, bands at 40 k-points): 7 s on 16 vCPUs (Intel Xeon).", "r²SCAN single point with band energies (18 atoms, 3×3×3 k-mesh, bands at 11 k-points): 18 s on 4 vCPUs (Intel Xeon).", "r²SCAN+SOC single point with band energies (18 atoms, 16 k-points, bands at 9 k-points): 16 s on 16 vCPUs (Intel Xeon).", "Together these used 14 vCPU-minutes."]}}